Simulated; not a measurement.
{"formula": "Ca2Fe(PO4)2·4H2O", "space_group": "P-1", "property": "surface energy and band edges", "of": {"face": "(0 1 1)", "termination": "CaH, with 2 O at 0.73 Å beneath it as cut"}, "method": {"name": "r²SCAN+U (U = 2.5 eV on Fe) on a slab, with HSE06 for the band edges that are marked so", "program": "dft", "known_error": "Magnets with a gap are untested, and on ten faces of other crystals ionisation energies were on average 0.8 eV too low in r²SCAN and 0.4 eV off in HSE06, and up to 1.7 and 1.1 too low. No slab in those tests had a U."}, "notes": ["The slab was started in the crystal's magnetic order, and no other was tried at the face.", "The moments are sizes, for each element's outermost atoms, however deep those lie. Each is within a sphere whose radius is about 0.4 of its atom's shortest bond, so a change in that bond at the face changes the value by that alone.", "The cut breaks 13.3 Ca–O (2.36 to 2.56 Å) bonds per nm², besides 4.4 H···O (1.57 Å) hydrogen bonds, for the two new faces together.", "In the slab's middle, the orbitals that have a U started from the crystal's own filling. Near its faces they went on from a thinner slab's, which had started from that too. The free atoms were slightly shaken. The outer ions' other fillings weren't searched, and one may lie lower.", "The slab is bare and stoichiometric. A learned potential (PET-OMat) chose its cut and starting positions, from which r²SCAN+U relaxed it, with its middle held. A reconstruction may have been missed.", "The remaining notes are on the crystal's structure and ground state.", "In our tests on oxides, the gap in r²SCAN with a U missed measured ones by 0.5 eV on average, and was about as often too wide as too narrow.", "r²SCAN+U can choose the wrong magnetic order, or give one to a crystal that really has none."], "caution": "Some of these results are doubtful; see the notes after them.", "values": {"surface_energy_J_per_m2": 0.77, "ionisation_energy_eV": 3.75, "electron_affinity_eV": -0.08, "ionisation_energy_hse06_eV": 3.96, "electron_affinity_hse06_eV": -0.5, "tensile_surface_stress_averaged_over_directions_N_per_m": -0.7, "outer_atoms_move_out_from_slab_middle_A": {"Ca": -0.48, "H": -0.04}, "moment_within_spheres_of_topmost_atoms_μB": {"Fe": 3.42}, "their_moment_within_spheres_in_the_crystal_μB": {"Fe": 3.44}}, "structure": {"cell": {"a": 5.889, "b": 6.42, "c": 6.829, "alpha": 70.37, "beta": 78.31, "gamma": 75.53}, "sites": [["Ca", "2i", 0.294, 0.3395, 0.2098], ["Fe", "1a", 0, 0, 0], ["H", "2i", 0.1795, 0.8574, 0.3761], ["H", "2i", 0.2335, 0.8275, 0.7097], ["H", "2i", 0.3225, 0.0572, 0.6758], ["H", "2i", 0.3739, 0.8353, 0.1937], ["P", "2i", 0.2267, 0.4367, 0.717], ["O", "2i", 0.0224, 0.3307, 0.873], ["O", "2i", 0.1141, 0.6874, 0.6248], ["O", "2i", 0.2396, 0.9472, 0.2337], ["O", "2i", 0.3105, 0.9044, 0.7771], ["O", "2i", 0.32, 0.3167, 0.5497], ["O", "2i", 0.4255, 0.4086, 0.847]], "relaxed_in": "r²SCAN+U (U = 2.5 eV on Fe)", "starting_structure": "a measured one from the Crystallography Open Database", "slab": {"atoms": 75, "thickness_A": 15.6, "surface_cell": {"a": 5.89, "b": 7.64, "gamma": 88.4}}}, "ground_state": {"method": "r²SCAN+U", "program": "dft", "energy_above_hull_meV_per_atom": 0, "magnetic_order": "ferromagnetic", "kind_of_order_is_decided_in_this_method": false}, "notes_on_the_results": {"notes": ["The slab's lowest empty level lies 0.7 eV below the crystal's conduction band. It isn't counted as a state of the face, since it is bound by under 0.7 eV, if at all, and so probably spreads into the vacuum.", "In HSE06 the crystal and the slab may have their open shells in different states, so its band edges are less sure.", "The remaining notes are on the crystal's structure and ground state.", "The magnetic order is undecided, since the lowest states are too close to rank with confidence."]}, "run_times": {"this_property": ["The learned potential PET-OMat, first guess at the structure, which DFT may not use (25 atoms): 12 s on 4 vCPUs (AMD EPYC).", "The learned potential PET-OMat, screening and relaxations of candidate slabs, 4 runs: from 2.4 min (at most 96 atoms, 1 face) to 20 min (at most 200 atoms, 5 faces) on 16 vCPUs (AMD EPYC), summing to 33 min.", "r²SCAN+U relaxation in a fixed cell, 9 runs (spin-polarised): from 26 s (25 atoms, 60 k-points, 6 steps) to 95 s (75 atoms, 9 k-points, cell with vacuum, 8 steps) on 16 vCPUs (AMD EPYC), summing to 9.3 min.", "r²SCAN+U single point, 12 runs (spin-polarised): from 9 s (25 atoms, 60 k-points) to 64 s (75 atoms, 16 k-points, cell with vacuum) on 16 vCPUs (AMD EPYC), summing to 6.2 min.", "r²SCAN+U single point with band energies, 5 runs (spin-polarised): from 7 s (25 atoms, 24 k-points, bands at 1 k-point) to 2.5 min (75 atoms, 12 k-points, bands at 29 k-points, cell with vacuum) on 16 vCPUs (AMD EPYC), summing to 6.8 min.", "HSE06 single point with band energies (25 atoms, 24 k-points, bands at 3 k-points, spin-polarised): 38 s on 16 vCPUs (AMD EPYC).", "HSE06 single point, 3 runs (50 atoms, spin-polarised, cell with vacuum): from 15 min (4 k-points) to 39 min (6 k-points) on 16 vCPUs (AMD EPYC), summing to 81 min.", "Together these used 37 vCPU-hours.", "These runs were for 3 cuts of its faces together."]}}